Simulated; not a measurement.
{"property": "hyperfine couplings of a paramagnetic defect, as ESR and ENDOR would see them", "host": "Hf₀.₅Zr₀.₅O₂ in hafnia's polar orthorhombic form, with Hf and Zr in alternate (001) planes", "formula": "HfZrO4", "defect": "La on a site of Hf next to Sc on a site of Hf", "symbol": "La_Hf–Sc_Hf", "charge": -1, "spin_S": "1/2", "method": "Every coupling is calculated by DFT, and not measured, in the plane-wave PAW program VASP 6.6.1 (a patched build), with the tensors as in Szász, Hornos, Marsman and Gali (Phys. Rev. B 88, 075202). Each is under its method's name: the screened hybrid HSE06; DD-PBE0, an unscreened hybrid with a share of 1/ε∞ = 0.205 of exact exchange (with ε∞ from r²SCAN in our DFT code); the meta-GGA r²SCAN; or the GGA PBEsol. With less exact exchange a trapped carrier tends to spread further. The cell has 144 sites, on r²SCAN's lattice from our DFT code, with the Γ point alone, a cutoff of 400 eV and the PAW files Hf_sv, La_GW, O, Sc_sv and Zr_sv_GW. The starting structure and the spin came from an earlier search over sites, shapes and spins, in r²SCAN and HSE06 in our DFT code. HSE06 relaxed it at that spin, aiming at forces under 0.05 eV/Å. Each method was then made self-consistent at that one structure and spin, from HSE06's orbitals. The contact term includes VASP's perturbative term for the core's polarisation at O and Sc, which VASP finds with a GGA's potential in every method. It leaves out the frozen core's polarisation at Hf, La and Zr. No quadrupole coupling is given for La and Hf, as the field gradient there depends too much on the PAW file or on spin–orbit coupling. The calculation is scalar-relativistic, with no spin–orbit coupling, and so has no g shift and no orbital term. It has no vibrations either. Nuclear spins, moments and abundances are from EasySpin's table, after Stone (IAEA INDC(NDS)-0658 and 0650).", "lab_check": "For nuclei other than transition-metal guests' own, the method passed its check against 73 measured couplings of 45 centres: HSE06's median error in a coupling's size was 7%, with 65 within 30%. DD-PBE0's was 7%, r²SCAN's 10% and PBEsol's 19%. HSE06's median error in 16 measured quadrupole couplings' sizes was 8%, and 58 of 71 centres had the point group of their source's model. Signs weren't checked, and many of the measured values were read from abstracts or from others' tables. Another 8 measured centres have no finished calculation.", "known_error": "In tests in HSE06 on a few centres, the largest coupling of the atom with the most spin changed by up to 7% in a cell twice as large (5 centres, in SiC, AlN, Si₃N₄ and HfO₂), by up to 3% with a higher cutoff and finer grids (9 centres), and by under 1% when relaxed further (10). In the first two of those tests, weaker couplings changed by up to 11% and 6%. All of those were at the Γ point. For five more centres in smaller cells of InGaZnO₄, In₂O₃ and ZnO, three of them at a mean-value point, the higher cutoff and finer grids changed none by over 4%. In narrower gaps the spin reaches further, and the errors are larger: for Se⁺ in Si, in PBEsol, 512 sites on a mesh changed the nearest Si's coupling by about 20%, and a weaker one by over a factor of two. Each PAW file was tested on a few small radicals or free ions, against all-electron X2C in PySCF in the same functional, with the coupling's operator by our own code. Each isotope below has VASP's error in a for the worst test with s-like spin, and for the worst with pure p or d spin, whose a comes from polarisation alone, where there was such a test. Those errors are percentages of the all-electron HSE06 value, and a positive one lies on the side away from zero. With p or d spin, much of r²SCAN's and PBEsol's difference from HSE06 in a is this error in the core's treatment, so b and the atoms' spins compare the functionals more fairly. The field gradients weren't tested in that way. Quadrupole couplings of B, Zn, Ga, Ge and In may be somewhat off. Searching 61 defects again, with three times the random moves, found a lower state at 7 of their 183 stable charges (4%).", "definitions": "Couplings are for H = S·A·I, with the state's whole spin S, and include the sign of the isotope's magnetic moment. The isotropic part a is the contact term. The axial part b is half of the dipolar principal value of largest size, so an axial tensor has a + 2b along its axis and a − b across it. At g = 2, 28.0 MHz splits a line by 1 mT. Vzz is the electric field gradient's principal value of largest size, and η is |Vxx − Vyy|/|Vzz|. In the methods other than HSE06, b and Vzz are from the principal values whose axes lie nearest to HSE06's. An atom's spin is the net spin, in electrons, of all the space that is nearer to it than to any other atom, so a vacancy's is shared among its neighbours. The parts by angular momentum are those within its PAW sphere, which misses much of a diffuse orbital and can take in some of a neighbour's. Places are in Å from the defect's middle. They and the axes are in the Cartesian frame of the primitive cell below. A small v is a vacancy.", "notes": ["In the search this charge was never the lowest, at any Fermi level in the gap, so it would be seen only out of equilibrium, as after light or irradiation.", "A small a of Zr is rough, and wasn't used in finding the point group. The couplings were calculated with VASP's fine grid doubled. "], "structure_in_HSE06": {"in_words": "One La lies on a 7-fold site of Hf, with 8 O at 2.30 to 2.94 Å. One Sc lies on a 7-fold site of Hf, with 7 O at 2.06 to 2.31 Å. Those two atoms are 3.68 Å apart.", "atoms_as_element_x_y_z_spin": ["La 1.32 1.28 -0.03 0.03", "Sc -1.32 -1.28 0.03 -0.01", "O -2.05 0.46 -0.79 0.00", "O -2.63 -2.29 1.26 0.00", "O 0.50 -0.72 -0.85 0.53", "O -0.57 -0.17 1.70 0.00", "O -2.81 -2.30 -1.33 0.00", "O 0.03 -2.67 1.24 0.00", "O -0.05 2.56 1.30 0.00", "O -0.07 -2.66 -1.33 0.40", "O 3.30 0.32 -0.89 0.00", "O 2.05 0.37 2.03 0.00", "O -0.25 2.53 -1.39 0.00", "O 2.60 2.87 -1.38 0.00", "O 2.73 2.81 1.27 0.01"]}, "spin_on_all_atoms_by_element": {"HSE06": {"Hf": -0.01, "La": 0.03, "O": 0.99, "Sc": -0.01, "Zr": -0.01}, "DD-PBE0": {"Hf": -0.01, "La": 0.03, "O": 0.99, "Sc": -0.01, "Zr": -0.01}, "r²SCAN": {"Hf": -0.01, "La": 0.03, "O": 0.99, "Sc": -0.01, "Zr": -0.01}, "PBEsol": {"Hf": 0.0, "La": 0.04, "O": 0.98, "Sc": -0.01, "Zr": 0.0}}, "isotopes": {"¹³⁹La": {"I": "7/2", "γ/2π_MHz/T": 6.061, "Q_barn": 0.2, "natural_abundance_percent": 99.91, "tests_on_radicals": {"with pure d spin": "none", "with s-like spin": {"all_electron_a_in_HSE06_MHz": 2920, "VASP's_error_percent": {"HSE06": -8, "r²SCAN": -11, "PBEsol": -17}}, "VASP's_error_in_b_in_HSE06_percent": -2}}, "⁴⁵Sc": {"I": "7/2", "γ/2π_MHz/T": 10.359, "Q_barn": -0.22, "natural_abundance_percent": 100.0, "tests_on_radicals": {"with pure d spin": {"all_electron_a_in_HSE06_MHz": -230, "VASP's_error_percent": {"HSE06": 3, "r²SCAN": -24, "PBEsol": 4}}, "with s-like spin": {"all_electron_a_in_HSE06_MHz": 1569, "VASP's_error_percent": {"HSE06": -4, "r²SCAN": 1, "PBEsol": -4}}, "VASP's_error_in_b_in_HSE06_percent": 13}}, "¹⁷O": {"I": "5/2", "γ/2π_MHz/T": -5.774, "Q_barn": -0.0256, "natural_abundance_percent": 0.038, "tests_on_radicals": {"with s-like spin": {"all_electron_a_in_HSE06_MHz": -275, "VASP's_error_percent": {"HSE06": 3, "r²SCAN": 15, "PBEsol": 6}}, "with pure p spin": {"all_electron_a_in_HSE06_MHz": -58.8, "VASP's_error_percent": {"HSE06": 5, "r²SCAN": 69, "PBEsol": 19}}, "VASP's_error_in_b_in_HSE06_percent": 2}}, "⁹¹Zr": {"I": "5/2", "γ/2π_MHz/T": -3.975, "Q_barn": -0.176, "natural_abundance_percent": 11.22, "tests_on_radicals": {"with pure d spin": {"all_electron_a_in_HSE06_MHz": 241, "VASP's_error_percent": {"HSE06": 16, "r²SCAN": 58}}, "with s-like spin": {"all_electron_a_in_HSE06_MHz": -255, "VASP's_error_percent": {"HSE06": -12, "r²SCAN": -9, "PBEsol": -10}}, "VASP's_error_in_b_in_HSE06_percent": 0}}, "¹⁷⁷Hf": {"I": "7/2", "γ/2π_MHz/T": 1.728, "Q_barn": 3.37, "natural_abundance_percent": 18.6, "tests_on_radicals": {"with pure d spin": "none", "with s-like spin": {"all_electron_a_in_HSE06_MHz": 511, "VASP's_error_percent": {"HSE06": 10, "r²SCAN": 10, "PBEsol": 12}}, "VASP's_error_in_b_in_HSE06_percent": -7}}}, "about_the_shells": "No symmetry was imposed on the runs. The approximate point group has those of the crystal's operations that keep the nearby atoms within 0.07 Å (0.2 Å in a flexible network, if its bonds match), and the main spins and their couplings within 15%, in HSE06 or on a mesh if one was run. Spins and tensors are averaged over it, since the supercell and its k-point often have less symmetry than the defect. Where they split like nuclei by more than that, the group found is too low. A shell is the nuclei of one element that lie about as far from the defect's middle and whose principal values match within about 5% of the largest, by symmetry or by chance. Its values are their mean, and its place, neighbours and axis are those of one of them. Only the defect's own atoms, those with the most spin and the most strongly coupled are given, and none that lies nearly as close to the defect's image in the next cell. The values are for one frozen structure, whose spin can be gathered on fewer atoms than ESR finds. A real centre that hops or tunnels between like distortions shows their average, and one on another of the host's sites may differ.", "approximate_point_group": "C1", "shells": [{"nucleus": "¹³⁹La", "count": 1, "role": "the defect's own", "place_Å": "1.32 1.28 -0.03", "from_the_nearest_atom_with_the_most_spin_Å": 2.31, "neighbours": "8 O at 2.30 to 2.94 Å", "spin_on_each_atom": {"HSE06": 0.031, "DD-PBE0": 0.032, "r²SCAN": 0.033, "PBEsol": 0.036}, "spin_in_its_sphere_in_HSE06": {"s": 0.004, "p": 0.018, "d": 0.007, "f": 0.005}, "isotropic_a_MHz": {"HSE06": 133, "DD-PBE0": 128, "r²SCAN": 143, "PBEsol": 90.5}, "axial_b_MHz": {"HSE06": 46.2, "DD-PBE0": 46.6, "r²SCAN": 48.6, "PBEsol": 50.8}, "principal_values_in_HSE06_MHz": [225, 86.9, 86.2], "axis_of_b_in_HSE06": "0.35 0.83 0.43"}, {"nucleus": "⁴⁵Sc", "count": 1, "role": "the defect's own", "place_Å": "-1.32 -1.28 0.03", "from_the_nearest_atom_with_the_most_spin_Å": 2.1, "neighbours": "7 O at 2.06 to 2.31 Å", "spin_on_each_atom": {"HSE06": -0.011, "DD-PBE0": -0.01, "r²SCAN": -0.01, "PBEsol": -0.007}, "spin_in_its_sphere_in_HSE06": {"s": -0.002, "p": -0.002, "d": -0.01}, "isotropic_a_MHz": {"HSE06": -18.5, "DD-PBE0": -17.2, "r²SCAN": -17.2, "PBEsol": -11.9}, "core's_part_of_a_in_HSE06_MHz": 1.3, "axial_b_MHz": {"HSE06": 1.07, "DD-PBE0": 1.07, "r²SCAN": 1.01, "PBEsol": 1.07}, "principal_values_in_HSE06_MHz": [-19.9, -19.1, -16.3], "axis_of_b_in_HSE06": "0.79 0.61 -0.02", "quadrupole_coupling_eQVzz/h_MHz": {"HSE06": 21.7, "DD-PBE0": 21.8, "r²SCAN": 22.4, "PBEsol": 22.0}, "η_in_HSE06": 0.76}, {"nucleus": "¹⁷O", "count": 1, "role": "the one with the most spin in HSE06", "place_Å": "0.50 -0.72 -0.85", "neighbours": "1 O at 2.08 Å, 1 Zr at 2.09 Å, 1 Sc at 2.10 Å and 1 La at 2.31 Å", "spin_on_each_atom": {"HSE06": 0.533, "DD-PBE0": 0.522, "r²SCAN": 0.499, "PBEsol": 0.45}, "spin_in_its_sphere_in_HSE06": {"s": 0.011, "p": 0.46}, "isotropic_a_MHz": {"HSE06": -64.7, "DD-PBE0": -59.8, "r²SCAN": -87.5, "PBEsol": -42.7}, "core's_part_of_a_in_HSE06_MHz": 74.7, "axial_b_MHz": {"HSE06": -86.7, "DD-PBE0": -85.0, "r²SCAN": -81.7, "PBEsol": -71.1}, "principal_values_in_HSE06_MHz": [-238, 22.5, 21.5], "axis_of_b_in_HSE06": "0.23 0.96 0.16", "quadrupole_coupling_eQVzz/h_MHz": {"HSE06": -9.14, "DD-PBE0": -8.9, "r²SCAN": -8.26, "PBEsol": -7.07}, "η_in_HSE06": 0.32}, {"nucleus": "¹⁷O", "count": 1, "place_Å": "-0.07 -2.66 -1.33", "from_the_nearest_atom_with_the_most_spin_Å": 2.08, "neighbours": "1 O at 2.08 Å, 2 Zr at 2.17 to 2.29 Å, 1 Hf at 2.20 Å and 1 Sc at 2.31 Å", "spin_on_each_atom": {"HSE06": 0.402, "DD-PBE0": 0.401, "r²SCAN": 0.39, "PBEsol": 0.371}, "spin_in_its_sphere_in_HSE06": {"s": 0.013, "p": 0.344}, "isotropic_a_MHz": {"HSE06": -82.2, "DD-PBE0": -77.2, "r²SCAN": -95.8, "PBEsol": -57.3}, "core's_part_of_a_in_HSE06_MHz": 55.9, "axial_b_MHz": {"HSE06": -65.4, "DD-PBE0": -65.1, "r²SCAN": -63.5, "PBEsol": -58.2}, "principal_values_in_HSE06_MHz": [-213, -17.0, -16.5], "axis_of_b_in_HSE06": "0.22 0.95 0.21", "quadrupole_coupling_eQVzz/h_MHz": {"HSE06": -6.45, "DD-PBE0": -6.43, "r²SCAN": -6.15, "PBEsol": -5.64}, "η_in_HSE06": 0.26}, {"nucleus": "⁹¹Zr", "count": 1, "place_Å": "-1.55 -3.63 -2.60", "from_the_nearest_atom_with_the_most_spin_Å": 3.96, "neighbours": "7 O at 2.03 to 2.30 Å", "spin_on_each_atom": {"HSE06": 0.009, "DD-PBE0": 0.009, "r²SCAN": 0.009, "PBEsol": 0.011}, "spin_in_its_sphere_in_HSE06": {"s": 0.003, "p": 0.003, "d": 0.003, "f": 0.001}, "isotropic_a_MHz": {"HSE06": -19.3, "DD-PBE0": -19.0, "r²SCAN": -17.7, "PBEsol": -16.2}, "axial_b_MHz": {"HSE06": -5.45, "DD-PBE0": -5.56, "r²SCAN": -5.73, "PBEsol": -5.99}, "principal_values_in_HSE06_MHz": [-30.2, -14.1, -13.7], "axis_of_b_in_HSE06": "0.79 0.17 0.59", "quadrupole_coupling_eQVzz/h_MHz": {"HSE06": 23.8, "DD-PBE0": 23.8, "r²SCAN": 23.4, "PBEsol": 23.6}, "η_in_HSE06": 0.33}, {"nucleus": "⁹¹Zr", "count": 1, "place_Å": "1.16 -1.33 -2.73", "from_the_nearest_atom_with_the_most_spin_Å": 2.09, "neighbours": "7 O at 2.02 to 2.29 Å", "spin_on_each_atom": {"HSE06": -0.014, "DD-PBE0": -0.013, "r²SCAN": -0.012, "PBEsol": -0.009}, "spin_in_its_sphere_in_HSE06": {"s": -0.003, "p": -0.001, "d": -0.011}, "isotropic_a_MHz": {"HSE06": 15.2, "DD-PBE0": 14.0, "r²SCAN": 12.7, "PBEsol": 10.5}, "axial_b_MHz": {"HSE06": 0.71, "DD-PBE0": 0.66, "r²SCAN": 0.62, "PBEsol": 0.5}, "principal_values_in_HSE06_MHz": [16.6, 14.7, 14.2], "axis_of_b_in_HSE06": "0.81 0.37 -0.45", "quadrupole_coupling_eQVzz/h_MHz": {"HSE06": -14.1, "DD-PBE0": -14.0, "r²SCAN": -13.9, "PBEsol": -13.6}, "η_in_HSE06": 0.59}, {"nucleus": "¹⁷O", "count": 1, "place_Å": "0.55 -5.27 -0.77", "from_the_nearest_atom_with_the_most_spin_Å": 4.55, "neighbours": "2 Hf at 2.05 to 2.15 Å and 1 Zr at 2.15 Å", "spin_on_each_atom": {"HSE06": 0.023, "DD-PBE0": 0.025, "r²SCAN": 0.035, "PBEsol": 0.048}, "spin_in_its_sphere_in_HSE06": {"s": 0.001, "p": 0.021}, "isotropic_a_MHz": {"HSE06": -4.18, "DD-PBE0": -4.06, "r²SCAN": -6.34, "PBEsol": -3.6}, "core's_part_of_a_in_HSE06_MHz": 3.43, "axial_b_MHz": {"HSE06": -4.15, "DD-PBE0": -4.49, "r²SCAN": -5.92, "PBEsol": -7.58}, "principal_values_in_HSE06_MHz": [-12.5, -0.08, 0.01], "axis_of_b_in_HSE06": "-0.39 0.81 -0.43", "quadrupole_coupling_eQVzz/h_MHz": {"HSE06": 1.58, "DD-PBE0": 1.5, "r²SCAN": 1.32, "PBEsol": 1.09}, "η_in_HSE06": 0.52}, {"nucleus": "¹⁷⁷Hf", "count": 1, "place_Å": "1.45 -3.58 -0.05", "from_the_nearest_atom_with_the_most_spin_Å": 3.12, "neighbours": "7 O at 2.05 to 2.20 Å", "spin_on_each_atom": {"HSE06": -0.006, "DD-PBE0": -0.005, "r²SCAN": -0.006, "PBEsol": -0.005}, "spin_in_its_sphere_in_HSE06": {"d": -0.005}, "isotropic_a_MHz": {"HSE06": -8.16, "DD-PBE0": -8.08, "r²SCAN": -8.76, "PBEsol": -7.96}, "axial_b_MHz": {"HSE06": -0.26, "DD-PBE0": -0.25, "r²SCAN": -0.28, "PBEsol": -0.24}, "principal_values_in_HSE06_MHz": [-8.69, -8.02, -7.78], "axis_of_b_in_HSE06": "0.64 -0.29 0.71"}], "agreement_between_methods": {"about": "Each is against HSE06. The overlap is 1 − Σ|s − s′|/Σ(|s| + |s′|) over all atoms, and is 1 where their spins are the same. The counts and the mean are over the shells above that have a principal value of 5 MHz or more in HSE06, and the mean is of the changes' sizes, in the principal value whose axis lies nearest to that of HSE06's largest. DD-PBE0 has nearly HSE06's share of exact exchange in this host, so their agreement is little test.", "DD-PBE0": {"overlap_of_the_atoms'_spins": 0.99, "shells_with_the_same_sign_of_a": "8 of 8", "same_strongest_shell": true, "mean_change_in_the_largest_principal_value_percent": 3}, "r²SCAN": {"overlap_of_the_atoms'_spins": 0.96, "shells_with_the_same_sign_of_a": "8 of 8", "same_strongest_shell": true, "mean_change_in_the_largest_principal_value_percent": 12}, "PBEsol": {"overlap_of_the_atoms'_spins": 0.89, "shells_with_the_same_sign_of_a": "8 of 8", "same_strongest_shell": false, "mean_change_in_the_largest_principal_value_percent": 22}}, "host_crystal": {"space_group": "Pc", "primitive_cell_Å": ["0.0000 5.0511 0.0000", "-0.0077 0.0000 5.0781", "5.2654 0.0000 -0.0080"], "supercell_matrix": [[-2, 1, -1], [1, -2, -1], [-1, -2, 1]], "nearest_image_Å": 12.5}, "run_times": ["a rough start in PBEsol or PBEsol+U, an HSE06 relaxation, and the couplings in HSE06 and then in the three other methods, in VASP (144 atoms): 11,454 s on 16 vCPUs (AMD EPYC)."]}